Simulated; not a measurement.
{"what": "Modifying a surface, as before an etch: added S, on bare Ru(0001)", "coverage": "3 S atoms in the cell, which is 4.0 per nm², or 1/4 for each (1×1) cell of the unreconstructed face", "series": "The coverage changes, through 1, 3, 4, 6, 9 and 12 in the cell.", "method": "Plane-wave PAW DFT in our DFT code, with a smooth cutoff centred on 570 eV, a shifted 4×4 mesh, a dipole correction, and Gaussian smearing of 0.2 eV, extrapolated to zero. Slabs and gases were relaxed in r²SCAN+rVV10. RPBE and rev-vdW-DF2 are single points on the r²SCAN+rVV10 structures and lattice, and of those only rev-vdW-DF2 has dispersion. The cell keeps the untreated lattice, so a modified layer can be strained. Energies have no zero-point, thermal or spin–orbit terms, and none is a barrier. Each slab's energy had a search for lower electronic states, spin-polarised ones included. Each gas is the lowest of a few shapes, in each functional's own lowest spin, which needn't be the measured ground state.", "starting_surface": "Ru₆₀, over 75.6 Å². The slab was cut from the bulk crystal, with 5 atomic layers. The lowest 2 are held at the bulk's places.", "search": "Basin hopping with short anneals, on the learned potentials PET-MAD-XS and PET-MAD-S (1.6), which have no spin, tried 8,085 structures, with the added atoms on the surface, in its bonds and beneath it. The lowest structures with other added elements were also tried here, first on a learned potential. The surface's own atoms could move, but none was added or lost. A structure didn't count if a molecule had come off, if two like added atoms had bonded, if one lay among the held atoms, or if it stood over 6 Å above the starting top. DFT calculated 16 of them and relaxed 2, with PET-MAD-S choosing the optimiser's steps. DFT ranked them without spin, apart from the few that had a search for lower states. The lowest in this cell needn't be the real surface's form, nor one that it can reach.", "known_errors": "This kind's check against measurements passed for structures, and missed for energies and levels. In r²SCAN+rVV10, 25 bond lengths of adatoms on metals, Si and Ge were off by a mean 1.3% (0.03 Å), and the commonest site was right in all 30 layers, though for I on Ni(100) the lowest structure was a rebuilt one, and not the measured overlayer. It overbound H, O, Cl and I on metals by a mean 12% of the bond to the free atom (0.41 eV in 14 cases, against a mark of 8%), and by 28% in the four with a halogen. On those 14, rev-vdW-DF2 erred by 12% and RPBE by 5%. They take the lowest calculated coverage, which can be below the measured one. In r²SCAN+rVV10, eight changes of a work function, ionisation energy or electron affinity were off by a mean 38% (0.51 eV, against a mark of 25%), and 11 of 12 measured signs were right. The largest error was 87% (2.6 eV), for O on diamond, where the search found a rebuilt layer that the real surface needn't have. Against nine measured enthalpies of reactions among main-group gases, the bare electronic energies were off by a mean 2% (0.16 eV) in r²SCAN+rVV10, 8% in RPBE, 5% in rev-vdW-DF2 and 2% in HSE06. Against four of tungsten's fluorides, which also lack spin–orbit coupling, r²SCAN+rVV10 overbound by a mean 7% (0.9 eV). Removal energies haven't been checked against measurements, and aren't etch rates. They can jump by several eV between coverages, with how well the hole heals. Of about 1,600 whose remaining atoms another calculation also reached, a fifth were over 10% lower with the rest in its lowest known form. RPBE's removal energies can be far below the others'. In one test each on Si, TiN and HfO₂, relaxing the slabs in RPBE at its own volume raised them by 1, 5 and 19% (up to 0.65 eV), which closed under a fifth of that difference. A second search, twice as hard and from another seed, ended over 0.05 eV a cell above or below the first in 3 of 78 plain overlayers, and in 33 of 76 rebuilt layers. Those 33 differed by a median 3% of the mean reaction energy (0.04 eV), and four by over 10%. On the same structures and one k-point, VASP differed from our DFT code by a mean 0.7% in both 173 reaction energies (0.01 eV) and 100 removal energies (0.03 eV). We relaxed two coverages of N on this face again in r²SCAN+rVV10, on a slab with two more free layers. That raised their mean energies from N₂ by 7 and 18% (0.10 and 0.03 eV), and moved their changes of the work function by under 10%.", "lowest_structure_in_r²SCAN+rVV10": "The added atoms lie on the surface, and break none of its back bonds.", "reaction_energies_eV (negative is downhill)": [{"reaction": "1/2 S₂(g) → S(surface)", "mean_from_the_starting_surface": {"r²SCAN+rVV10": -3.67, "RPBE": -2.89, "rev-vdW-DF2": -3.45}, "methods_on_its_sign": "they agree", "mean_from_1_to_3_in_the_cell": {"r²SCAN+rVV10": -3.65, "RPBE": -2.88, "rev-vdW-DF2": -3.44}}, {"reaction": "S(g) → S(surface)", "mean_from_the_starting_surface": {"r²SCAN+rVV10": -6.1, "RPBE": -5.24, "rev-vdW-DF2": -5.91}, "methods_on_its_sign": "they agree"}, {"reaction": "H₂S(g) → S(surface) + H₂(g)", "mean_from_the_starting_surface": {"r²SCAN+rVV10": -2.86, "RPBE": -2.13, "rev-vdW-DF2": -2.69}, "methods_on_its_sign": "they agree"}], "taking_off_an_atom": {"about": "The energy to take one atom of the surface into the gas, alone or with ligands from within 5 Å. PET-MAD-S ranked up to 12 unlike atoms that have enough within that reach, mostly with only their own and the nearest others, and DFT relaxed what the easiest of those left behind. That had no further search, so each value is an upper bound on its reaction's energy in this cell. A lone atom was taken from a modified site. Bonds and moves are net changes, since a like atom can drop into the hole. Only these products were tried.", "from_this_surface": [{"leaves_as": "Ru(g)", "its_unpaired_electrons_in_r²SCAN+rVV10": 4, "energy_eV": {"r²SCAN+rVV10": 8.86, "RPBE": 7.81, "rev-vdW-DF2": 9.17}, "methods_on_the_sign": "they agree", "bonds_cut": {"Ru–Ru": 9, "Ru–S": 1}, "atoms_tried": 1, "largest_move_of_the_rest_Å": 0.45}], "from_the_starting_surface": [{"leaves_as": "Ru(g)", "its_unpaired_electrons_in_r²SCAN+rVV10": 4, "energy_eV": {"r²SCAN+rVV10": 8.33, "RPBE": 7.4, "rev-vdW-DF2": 8.71}, "methods_on_the_sign": "they agree", "bonds_cut": {"Ru–Ru": 9}, "atoms_tried": 1, "largest_move_of_the_rest_Å": 0.05}]}, "the_modified_layer": {"about": "All in r²SCAN+rVV10, as means over each group. For the surface's own atoms, two numbers are the values before and after the modification. Bonds are judged by distance. A back bond joins two of the starting surface's atoms, other than H and terminal groups, and counts as broken once it's 25% longer or another atom has gone into it. ICOHP (more negative for a stronger covalent bond, and not a bond energy) and the bond order ICOBI come from our DFT code's own, still provisional projection, and compare only between bonds of the same elements. Bader's charges are left out where their basins are in doubt. Löwdin's depend on the projection, and show only trends.", "added_atoms": [{"atoms": "3 S, bonded to 3 Ru, in an hcp hollow", "height_over_those_Å": 1.61, "Bader_charge_e": -0.52, "Löwdin_charge_e": -0.22, "S–Ru": {"length_Å": 2.309, "ICOHP_eV": -3.32, "ICOBI": 0.54}}], "lowest_and_highest_added_atom_over_the_starting_top_Å": [1.67, 1.67], "mean_distance_to_the_nearest_like_added_atom_Å": {"S": 5.39}, "the_surface's_atoms": [{"atoms": "9 Ru, bonded to 1 S of the added atoms", "rise_Å": 0.06, "Bader_charge_e": [-0.06, 0.11], "change_of_Löwdin_charge_e": 0.09, "back_bonds_an_atom": {"before": 9.0, "kept": 9.0}, "kept_back_bonds": {"to": "Ru", "length_Å": [2.656, 2.673], "ICOHP_eV": [-1.57, -1.48], "ICOBI": [0.358, 0.323]}}], "broken_back_bonds_in_the_cell": 0}, "levels_eV": {"work_function_before_and_after": {"r²SCAN+rVV10": [5.08, 5.17], "RPBE": [4.8, 4.93], "rev-vdW-DF2": [5.23, 5.24]}, "its_change": {"r²SCAN+rVV10": 0.09, "RPBE": 0.13, "rev-vdW-DF2": 0.01}}, "other_structures": {"others_that_r²SCAN+rVV10_relaxed_to_within_0.01_to_0.2_eV_a_cell": 0, "some_with_other_sites_or_bonds (which needn't be the next lowest)": [{"r²SCAN+rVV10_energy_above_this_one_eV_a_cell": 1.49, "added_atoms": "3 S bonded to 3 Ru. Broken bonds of the surface's own: 12. New ones: 12."}]}, "structure": {"about": "Relaxed in r²SCAN+rVV10, in Cartesian Å, and without its 36 deepest atoms.", "cell": [[9.343, 0.0, 0.0], [-4.671, 8.091, 0.0], [0.0, 0.0, 28.0]], "added": ["S -0.78 4.05 12.12", "S 3.89 1.35 12.12", "S 3.89 6.74 12.12"], "others": ["Ru 0.87 4.05 10.50", "Ru -3.80 6.74 10.50", "Ru 5.55 1.35 10.50", "Ru -1.60 5.48 10.50", "Ru 3.07 2.78 10.50", "Ru 7.74 0.08 10.50", "Ru -1.60 8.01 10.50", "Ru 3.07 5.31 10.50", "Ru 7.74 2.62 10.50", "Ru 0.78 1.35 10.41", "Ru 0.78 6.74 10.41", "Ru 5.45 4.05 10.41", "Ru 1.56 2.71 8.40", "Ru 6.23 0.01 8.40", "Ru -3.11 5.40 8.40", "Ru -3.11 8.08 8.40", "Ru 1.56 5.38 8.40", "Ru 6.23 2.69 8.40", "Ru -0.79 6.74 8.40", "Ru 3.88 4.04 8.40", "Ru 8.55 1.35 8.40", "Ru -0.78 4.05 8.38", "Ru 3.89 1.35 8.38", "Ru 3.89 6.74 8.38"]}, "run_times": ["r²SCAN+rVV10 relaxation of the starting surface in our DFT code, with other functionals' single points (60 atoms): 1,466 s on 16 vCPUs (AMD EPYC).", "r²SCAN+rVV10 relaxations of a gas in our DFT code, with other functionals' single points, 5 runs (1 to 3 atoms): 29 to 671 s each on 8 vCPUs (AMD EPYC).", "relaxations with the treatment undone, on the learned potential PET-MAD-S (1.6): 20 s on 32 vCPUs (Intel Xeon).", "r²SCAN+rVV10 relaxations of the surfaces that products leave behind, in our DFT code, with other functionals' single points, 2 runs (59 to 62 atoms): 719 to 3,410 s each on 32 vCPUs (AMD EPYC, Intel Xeon).", "basin hopping on the learned potentials PET-MAD-XS and PET-MAD-S (1.6), 2 runs (63 atoms): 553 to 610 s each on 16 vCPUs (AMD EPYC).", "r²SCAN+rVV10 relaxations of a coverage's candidates in our DFT code, with other functionals' single points (63 atoms): 1,977 s on 32 vCPUs (AMD EPYC).", "relaxations with a learned potential, and not DFT (63 atoms): 1 s on one shared H100."]}